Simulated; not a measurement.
{"formula": "NbMnIrGa", "space_group": "F-43m", "property": "Mössbauer parameters", "of": {"nucleus": "193Ir"}, "method": {"name": "r²SCAN", "program": "dft", "known_error": "These runs use the DFT code's usual PAW data, as the ground state did."}, "notes": ["The hyperfine field rests on the calculated magnetic order, leaves out its orbital and dipolar parts, which can be as large, and isn't given as a value. It has hardly been tested at this nucleus, and may be several times off.", "Spin–orbit coupling is left out, which can move the gradients at and beside Ir. In our tests it moved some heavy elements' by next to nothing, and Bi's in Bi₂Se₃ by over half.", "The gradients are those of the magnetic state, whose order, uneven filling of the orbitals or slight distortion can give a site a gradient or an asymmetry that the structure's symmetry forbids.", "The remaining notes are on the crystal's structure and ground state.", "r²SCAN can give a metal moments that are too large, or that the real one lacks, and can choose the wrong order."], "caution": "The crystal's structure or ground state is in some doubt; see the notes after the results.", "values": {"sites": {"Ir": {"isomer_shift_mm_per_s": 0.64, "quadrupole_splitting_mm_per_s": 0.17, "Vzz_1e21_V_per_m2": 1.13, "asymmetry": 0, "Vzz_axis": "along ⟨100⟩", "contact_hyperfine_field_T": null}}}, "structure": {"cell": {"a": 6.213}, "sites": [["Nb", "4a", 0, 0, 0], ["Mn", "4c", 0.25, 0.25, 0.25], ["Ir", "4d", 0.75, 0.75, 0.75], ["Ga", "4b", 0.5, 0.5, 0.5]], "relaxed_in": "r²SCAN", "starting_structure": "a calculated one from the Open Quantum Materials Database"}, "ground_state": {"method": "r²SCAN", "program": "dft", "energy_above_hull_meV_per_atom": 121, "magnetic_order": "antiferromagnetic"}, "notes_on_the_results": {"notes": ["The parameters are for atoms at rest. Velocities are for the γ ray of 73 keV. The splitting has the sign of eQVzz, for the ground level's tabulated quadrupole moment Q of +751 mb (Stone, IAEA, INDC(NDS)-0833, 2021).", "At Ir the calculation gives a contact hyperfine field of size 25.4 T.", "By Löwdin's projections in the DFT code, Ir's d orbitals hold 7.96 electrons, and dxy + dx²−y² − (dxz + dyz)/2 − dz² is +0.01, with z along the axis of Vzz. These counts move charge from anions to cations, so they compare only between sites with like neighbours, and to about 0.03 electron. A positive imbalance makes Vzz more positive, but uneven p orbitals, which aren't counted, often outweigh it.", "The isomer shift is against Ir metal, from the density at the nucleus by a straight line that is fitted to the measured shifts of 7 sites. So few sites make the known error itself unsure, and five of them are complex ions, which we calculated in salts of our own choice.", "The structure's symmetry would allow no gradient at Ir, but the magnetic order, or a distortion too slight to be shown, breaks that symmetry.", "The remaining notes are on the crystal's structure and ground state.", "In its magnetic order, a distortion strains the crystal by up to 2.1%, which is averaged out in the structure that is given."]}, "run_times": {"this_property": ["r²SCAN single point with electric field gradients (8 atoms, 3,388 k-points, spin-polarised): 66 s on 16 vCPUs (Intel Xeon).", "r²SCAN single point with electric field gradients on a coarser k-mesh as a check (8 atoms, 1,536 k-points, spin-polarised): 2.2 min on 4 vCPUs (Intel Xeon).", "r²SCAN single point (8 atoms, 720 k-points, spin-polarised): 31 s on 4 vCPUs (AMD EPYC).", "Together these used 29 vCPU-minutes."]}}